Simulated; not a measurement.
{"formula": "CuB2S4O16", "space_group": "P-1", "property": "surface energy and band edges", "of": {"face": "(1 0 0)", "termination": "O, with O at 1.24 Å beneath it as cut"}, "method": {"name": "r²SCAN on a slab, with HSE06 for the band edges that are marked so", "program": "dft", "known_error": "Magnets with a gap are untested, and on ten faces of other crystals ionisation energies were on average 0.8 eV too low in r²SCAN and 0.4 eV off in HSE06, and up to 1.7 and 1.1 too low."}, "notes": ["The slab was started in the crystal's magnetic order, and no other was tried at the face.", "The moments are sizes, for each element's outermost atoms, however deep those lie. Each is within a sphere whose radius is about 0.4 of its atom's shortest bond, so a change in that bond at the face changes the value by that alone.", "The cut isn't flat, but goes round some atoms.", "The cut breaks 3.7 Cu–O (2.36 Å) bonds per nm², for the two new faces together.", "The slab's atoms weren't shaken in DFT, so any distortion that orders the orbitals at the face may have been missed. In our tests with a U on six faces whose ions have a choice of orbitals, shaking lowered two surface energies, by 12 and 23%.", "The slab is bare and stoichiometric. A learned potential (PET-OMat) chose its cut and starting positions, from which r²SCAN relaxed it, with its middle held. A reconstruction may have been missed.", "The remaining notes are on the crystal's structure and ground state.", "r²SCAN can choose the wrong magnetic order, or give one to a crystal that really has none."], "caution": "Some of these results are doubtful; see the notes after them.", "values": {"surface_energy_J_per_m2": 0.1, "ionisation_energy_eV": 8.9, "electron_affinity_eV": 7.19, "ionisation_energy_hse06_eV": 10.39, "electron_affinity_hse06_eV": 5.94, "gap_at_face_eV": 1.71, "tensile_surface_stress_averaged_over_directions_N_per_m": 0.2, "outer_atoms_move_out_from_slab_middle_A": {"O": -0.03}, "moment_within_spheres_of_topmost_atoms_μB": {"Cu": 0.73}, "their_moment_within_spheres_in_the_crystal_μB": {"Cu": 0.74}}, "structure": {"cell": {"a": 5.305, "b": 7.218, "c": 7.93, "alpha": 73.13, "beta": 70.89, "gamma": 85.53}, "sites": [["Cu", "1a", 0, 0, 0], ["B", "2i", 0.0976, 0.2751, 0.4642], ["S", "2i", 0.092, 0.42, 0.7502], ["S", "2i", 0.2818, 0.9918, 0.2947], ["O", "2i", 0.091, 0.072, 0.1966], ["O", "2i", 0.0826, 0.7351, 0.1049], ["O", "2i", 0.1062, 0.4221, 0.2917], ["O", "2i", 0.1802, 0.7944, 0.4338], ["O", "2i", 0.2139, 0.3558, 0.5725], ["O", "2i", 0.2817, 0.1201, 0.4176], ["O", "2i", 0.3003, 0.4877, 0.7926], ["O", "2i", 0.4516, 0.0328, 0.8121]], "relaxed_in": "r²SCAN", "starting_structure": "a measured one from the Crystallography Open Database", "slab": {"atoms": 92, "thickness_A": 20.0, "surface_cell": {"a": 7.22, "b": 7.93, "gamma": 73.1}}}, "ground_state": {"method": "r²SCAN", "program": "dft", "energy_above_hull_meV_per_atom": 0, "magnetic_order": "ferromagnetic", "kind_of_order_is_decided_in_this_method": false}, "notes_on_the_results": {"notes": ["The face is weakly bound and r²SCAN lacks long-range dispersion forces, so its surface energy may be too low.", "The remaining notes are on the crystal's structure and ground state.", "The magnetic order is undecided, since the lowest states are too close to rank with confidence.", "Without a U, the gap in r²SCAN of a compound with moments on an open d shell can be several times too narrow."]}, "run_times": {"this_property": ["The learned potential PET-OMat, first guess at the structure, which DFT may not use (23 atoms): 9 s on 4 vCPUs (AMD EPYC).", "The learned potential PET-OMat, screening and relaxations of candidate slabs, 4 runs: from 2.5 min (at most 96 atoms, 1 face) to 14 min (at most 96 atoms, 15 faces) on 16 vCPUs (AMD EPYC), summing to 24 min.", "r²SCAN relaxation in a fixed cell, 8 runs (spin-polarised, cell with vacuum): from 98 s (69 atoms, 4 k-points, 10 steps) to 3.2 min (92 atoms, 9 k-points, 8 steps) on 16 vCPUs (Intel Xeon), summing to 19 min.", "r²SCAN single point, 15 runs (spin-polarised): from 9 s (23 atoms, 45 k-points) to 3.0 min (115 atoms, 9 k-points, cell with vacuum) on 16 vCPUs (Intel Xeon), summing to 16 min.", "r²SCAN single point with band energies, 5 runs (spin-polarised): from 15 s (23 atoms, 36 k-points, bands at 1 k-point) to 6.0 min (115 atoms, 9 k-points, bands at 14 k-points, cell with vacuum) on 16 vCPUs (Intel Xeon), summing to 16 min.", "HSE06 single point with band energies (23 atoms, 36 k-points, bands at 3 k-points, spin-polarised): 73 s on 16 vCPUs (Intel Xeon).", "HSE06 single point, 4 runs (69 atoms, 4 k-points, spin-polarised, cell with vacuum): 2.9 to 7.7 min each on 16 vCPUs (Intel Xeon), summing to 20 min.", "Together these used 26 vCPU-hours.", "These runs were for 4 cuts of its faces together."]}}